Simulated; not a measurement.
{"formula": "SrMg4Ag", "space_group": "Pmma", "property": "orbital make-up of the electronic states", "method": {"name": "r²SCAN, with Löwdin's projections of the states", "program": "our DFT code", "known_error": "In our tests on 61 crystals, our DFT code and VASP agreed within 0.05 eV on a centre and 1 point on a share nine times in ten, but another choice of orbitals often changes a share by 10 to 60% of itself, and typically moves a centre by 0.1 eV, or by 0.3 for an early metal's d and 0.7 for a metal's p."}, "notes": ["Our DFT code projects the states on free atoms' orbitals, made orthogonal by Löwdin's method, and our own script averages over energy, so counts and shares are approximate.", "A shell's centre is the mean energy of the middle 80% of its filled states, over all its element's atoms, and its marks are the means around their 10% and 90% points. Its count includes its share of the bonds, so a formally empty shell has one too.", "Energies are from the Fermi level, and states are counted down to −12 eV. A shell may have gaps between its marks, so its centre is a mean and needn't be a level. Weight in a distant band can pull a mark far out, and the centre too.", "Densities of states are of both spins, and are converged to about 5%, except beside narrow peaks and in dips. Those at the Fermi level are averaged over about 0.1 eV, so beside a steep edge they take in its tail.", "The empty d shell of Sr is projected on for the shares, and not for the counts.", "The d shell of Sr is wide enough to take in part of the neighbours' states, so its weight at the Fermi level can be too high."], "caution": "Some of these results are doubtful; see the notes after them.", "structure": {"cell": {"a": 8.881, "b": 4.45, "c": 7.905}, "sites": [["Sr", "2e", 0.25, 0, 0.3982], ["Mg", "2a", 0, 0, 0], ["Mg", "2f", 0.25, 0.5, 0.0439], ["Mg", "4j", 0.0623, 0.5, 0.7071], ["Ag", "2e", 0.25, 0, 0.8041]], "relaxed_in": "r²SCAN", "starting_structure": "a calculated one from the Alexandria database"}, "values": {"filled_shells": {"Ag 4d": {"electrons_per_atom": 9.9, "centre_eV": -5.46, "lower_mark_eV": -5.6, "upper_mark_eV": -5.3}}, "states_at_the_fermi_level_per_eV_per_atom": 0.48, "mean_states_per_eV_per_atom_in_ranges_from_the_fermi_level": {"−1.5 to 0 eV": 0.45, "−0.3 to 0 eV": 0.51, "0 to 0.3 eV": 0.49, "0 to 1.5 eV": 0.41}, "shares_at_the_fermi_level_percent": {"Sr 4d": 33, "Ag 4d": 1, "the rest": 66}, "states_at_the_fermi_level_per_eV_per_atom_of_its_element": {"Sr 4d": 0.95, "Ag 4d": 0.022}}, "ground_state": {"method": "r²SCAN", "program": "our DFT code", "energy_above_hull_meV_per_atom": 17, "magnetic_order": "none"}, "notes_on_the_results": {"notes": ["Within 1.5 eV of the Fermi level the density of states, per eV and atom and averaged over about 0.1 eV, is highest (0.57) at the upper end of that range. Within 1.5 eV of the Fermi level it is lowest (0.30) at +1.15 eV.", "The rest of the states lies in shells that aren't named, such as most elements' outer s, or in no orbital, as between the atoms. At the Fermi level it is so large that the named shells are a poor description. Most metals' empty p shells aren't projected on, so their neighbours' counts and shares take in part of that weight."]}, "run_times": {"this_property": ["Our DFT code, r²SCAN single point with density of states, 2 runs (12 atoms, 160 k-points, 1,080-point k-mesh for the density of states): 33 s each on 16 vCPUs (AMD EPYC).", "Of these, the runs added for the analysis of the shells (methods run: r²SCAN) used 8.8 vCPU-minutes.", "Of these, the runs added for the analysis of the Fermi level (methods run: r²SCAN) used 8.8 vCPU-minutes.", "A calculation may also rest on runs that weren't added for it."]}}